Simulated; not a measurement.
{"formula": "PtP2O6", "space_group": "Pmna", "property": "point defect", "of": {"defect": "Ce on Pt's site"}, "method": {"name": "r²SCAN supercell at one k-point, searched from several starting structures in PBEsol, corrected for its size, and set against HSE06's band edges", "program": "VASP 6.6.1, with our DFT code for the band edges and the permittivity, and pydefect 0.10.1 for the correction", "known_error": "Levels of a 4f shell weren't checked against measurement, but in r²SCAN Eu's lay 1.1 and 2.9 eV nearer the valence band, in two crystals, than an empirical model of spectra puts them; formation energies were 0.5 eV off for Schottky and Frenkel pairs, nearly all in halides, and a like calculation of neutral oxygen vacancies was 0.8 eV off."}, "notes": ["Charges from +2 to 0 were calculated, in a supercell of 90 atoms whose images lie 9.7 Å apart. There, at one mean-value k-point, away from Γ, VASP relaxed eight defect structures with PBEsol, and then, with r²SCAN, the best at each charge that the defect held. A relaxation stops, often at its first step in the second functional, once it is predicted to gain under 4 meV more in the first or 8 meV in the second, and that gain is counted. One that runs out of steps may have up to 50 meV left. The size correction (after Kumagai and Oba) uses a static permittivity of 4.2 to 5.4 by axis.", "The band edges are HSE06's, by our DFT code, 4.4 eV apart. Aligned by the mean electrostatic potential, HSE06's valence-band top lies 0.82 eV below r²SCAN's, and its conduction-band bottom 0.76 eV above r²SCAN's, whose gap is 2.81 eV with the supercell's settings. These values leave out spin–orbit coupling, which narrows the ground state's gap by 0.22 eV. Unless it is said below, a deep level stays put while those edges move, so its depth changes by that edge's shift.", "Only the nearest neighbours are listed, so longer bonds may be left out.", "The remaining notes are on the crystal's structure and ground state.", "In our tests on compounds of Rh, Ir, Pd, Pt or Au with oxygen or a halogen, the gap in r²SCAN was typically 30 to 50% narrower than HSE06's, which may itself be too wide.", "With spin–orbit coupling a gap in r²SCAN is usually too narrow, so it needn't be nearer the real one than the gap without."], "caution": "Some of these results are doubtful; see the notes after them.", "structure": {"cell": {"a": 12.47, "b": 4.584, "c": 4.286}, "sites": [["Pt", "2a", 0, 0, 0], ["P", "4f", 0.1723, 0.5, 0], ["O", "4g", 0.25, 0.3531, 0.25], ["O", "8i", 0.114, 0.264, 0.8277]], "relaxed_in": "r²SCAN", "starting_structure": "a guess, made by putting other elements into another crystal's structure, and relaxing or resizing it with learned potentials"}, "values": {"stable_charges": null, "transition_levels": null, "formation_energy_with_fermi_level_at_valence_band_top_eV": null, "formation_energy_with_fermi_level_in_mid_gap_eV": null}, "ground_state": {"method": "r²SCAN", "program": "our DFT code", "energy_above_hull_meV_per_atom": 0, "magnetic_order": "none"}, "notes_on_the_results": {"notes": ["The defect's levels aren't settled, since at a charge of 0 a run didn't finish or didn't settle.", "The study goes on without counting those runs of the defect, so none of the numbers below is settled. That leaves no calculated state at a charge of 0, though one there may be stable. It may lie far lower, so any formation energy below may be far too high, and any charge beyond those that were calculated is a guess. As the Fermi level rises through the gap, the defect's charge goes from +2 to +1, then 0. (+2/+1) lies 0.04 eV above the valence-band top and 4.35 eV below the conduction-band bottom. (+1/0) isn't settled: at a charge of 0, a state that holds its electron may be missing. It isn't known whether the defect can turn negative.", "At a charge of +2, it has 4 O at 2.19 to 2.30 Å, where Pt had 4 O at 2.01 Å, and lies 1.2 Å off the site. At a charge of +1, with one unpaired electron and 98% of the atoms' spin on one Ce, it has 4 O at 2.27 to 2.38 Å, where Pt had 4 O at 2.01 Å, and lies 1.3 Å off the site.", "Formation energy, not settled: 3.70 eV with the Fermi level in mid-gap (1.47 eV at the valence-band top and 5.65 eV or less at the conduction-band bottom), under the conditions of growth that favour the defect most, with chemical potentials, counted from the elements at 0 K, of −11.03 eV for Ce and 0.00 eV for Pt, in equilibrium with elemental Pt and solid CeP₄O₁₂ from the Materials Project.", "At a charge of +2 and 0 at least one starting structure didn't settle, or rearranged the whole cell, and is left out. Where Ce has a partly filled d or f shell, its levels are less sure, since r²SCAN misplaces such a shell. Spin–orbit coupling is left out, though it is strong in the f shell of Ce. That near the valence-band top, and at so high a charge, (+2/+1) may not lie in the gap at all, given the error of the correction for the cell's size."]}, "run_times": {"this_property": ["Our DFT code, r²SCAN single point (18 atoms, 40 k-points): 14 s on 4 vCPUs (Intel Xeon).", "Our DFT code, HSE06 single point with band energies (18 atoms, 36 k-points, bands at 6 k-points): 83 s on 16 vCPUs (AMD EPYC).", "Our DFT code, r²SCAN single point with band energies (18 atoms, 96 k-points, bands at 4 k-points): 17 s on 4 vCPUs (Intel Xeon).", "Our DFT code, r²SCAN DFPT Γ-point phonons, permittivity and Born charges with their ground state (18 atoms, 40 k-points, further k-points of its own for the field's response): 38 s on 16 vCPUs (AMD EPYC).", "pydefect, finite-size charge corrections, 5 runs: 2 to 4 s each on 4 vCPUs (AMD EPYC), summing to 14 s.", "Its runs, timed or not, include those on the perfect crystal, and any on an element, but not those behind its hull of competing phases."]}}